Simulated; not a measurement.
{"formula": "Cs3Na3CdBr8", "space_group": "R-3m", "property": "effective masses", "method": {"name": "r²SCAN+rVV10 without spin–orbit coupling or phonons, as the bare bands' conductivity masses, averaged over each edge's carriers at 300 K", "program": "The DFT code and BoltzTraP2 26.3.1", "known_error": "We have no test on bands as narrow as its holes', whose masses depend strongly on the functional, and whose real carriers often hop as small polarons, while in our tests the electrons' masses of 12 semiconductors were 8% off HSE06's."}, "notes": ["A carrier's mass is the harmonic mean over directions.", "The distance to the next band is the least at one k-point, among the states within 0.1 eV of the edge.", "Coordinates of k are in the reciprocal axes of the conventional cell.", "The remaining notes are on the crystal's structure and ground state.", "The gap of a halide in r²SCAN+rVV10 is typically 25 to 35% too narrow, by our tests."], "caution": "Some of these results are doubtful; see the notes after them.", "structure": {"cell": {"a": 8.658, "c": 24.654}, "sites": [["Cs", "9d", 0.5, 0, 0.5], ["Na", "9e", 0.5, 0, 0], ["Cd", "3a", 0, 0, 0], ["Br", "6c", 0, 0, 0.2681], ["Br", "18h", 0.1574, 0.8426, 0.0625]], "relaxed_in": "r²SCAN+rVV10", "starting_structure": "a calculated one from the Alexandria database"}, "values": {"electron_mass_mₑ": 0.48, "electron_masses_by_direction_mₑ": {"in the ab plane": 0.46, "along c": 0.52}, "electron_density_of_states_mass_mₑ": 0.47, "effective_density_of_conduction_states_at_300_K_per_cm3": 8.1e+18, "conduction_bottom_at": "Γ", "distance_to_the_next_conduction_band_eV": 1.11, "hole_mass_mₑ": 5.0, "hole_masses_by_direction_mₑ": {"in the ab plane": 3.8, "along c": 16}, "hole_density_of_states_mass_mₑ": 9.4, "effective_density_of_valence_states_at_300_K_per_cm3": 7.2e+20, "valence_top_at": "zone-boundary point k = (0, 0.5, 1)", "distance_to_the_next_valence_band_eV": 0.0}, "ground_state": {"method": "r²SCAN+rVV10", "program": "dft", "energy_above_hull_meV_per_atom": 63, "magnetic_order": "none"}, "notes_on_the_results": {"notes": ["With spin–orbit coupling the valence top is at Γ, so the holes' masses may differ from these."]}, "run_times": {"this_property": ["r²SCAN+rVV10 single point with band energies, 5 runs (15 atoms, 25 k-points): from 12 s (bands at 17 k-points) to 47 s (bands at 320 k-points) on 16 vCPUs (Intel Xeon), summing to 2.3 min.", "r²SCAN+rVV10 single point with band energies (15 atoms, 25 k-points, bands at 3 k-points): 11 s on 4 vCPUs (Intel Xeon).", "BoltzTraP2, band interpolation and Boltzmann transport (15 atoms, 12 bands, 338 irreducible k-points): 8 s on 4 vCPUs (Intel Xeon).", "Together these used 38 vCPU-minutes."]}}